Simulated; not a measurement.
{"formula": "Li3Fe2Cl8", "space_group": "C2/m", "property": "relaxed structure and formation energy", "method": {"name": "r²SCAN+U (U = 2.5 eV on Fe)", "program": "dft", "known_error": "On oxides and halides with a U in our tests, it missed measured formation enthalpies by 0.03 eV per atom and volumes by 1% on average. Its competing phases and elements may have used any of our builds. Put on one zero, their energies agreed within 0.13 meV per atom in nine of ten, but about one magnetic run in fifty ended in another state."}, "notes": ["A learned potential took the relaxation's first steps, and DFT finished it. No distortion of lower symmetry was looked for, except any that an order of spins or orbitals brings, so the crystal may be unstable against one.", "The hull is built from a list of measured and predicted phases of these elements, in the same method. Most of those were relaxed by a learned potential and then loosely by DFT, which in a few left the potential's cell as it was.", "The energies of the metals with a U, and of O₂, F₂ and Cl₂, each have a shift that is fitted to measured formation enthalpies.", "The states at the Fermi level are averaged over about 0.1 eV.", "A label such as Li1 counts that element's sites, in the structure's order.", "The formation energy is relative to bcc Li, Fe's fitted energy and Cl₂'s fitted energy.", "Our list of phases has no other structure of this formula, so none was compared.", "r²SCAN+U can choose the wrong magnetic order, or give one to a crystal that really has none."], "caution": "Some of these results are doubtful; see the notes after them.", "structure": {"cell": {"a": 12.599, "b": 7.419, "c": 6.398, "beta": 110.66}, "sites": [["Li", "2a", 0, 0, 0], ["Li", "4h", 0, 0.264, 0.5], ["Fe", "4i", 0.3168, 0, 0.8697], ["Cl", "4i", 0.1208, 0, 0.7447], ["Cl", "4i", 0.3735, 0, 0.2478], ["Cl", "8j", 0.1213, 0.2496, 0.253]], "relaxed_in": "r²SCAN+U (U = 2.5 eV on Fe)", "before_relaxation": {"source": "a calculated one from the Alexandria database", "space_group": "C2/m", "cell": {"a": 12.59, "b": 7.518, "c": 6.442, "beta": 110.01}, "sites": [["Li", "2a", 0, 0, 0], ["Li", "4h", 0, 0.2651, 0.5], ["Fe", "4i", 0.3167, 0, 0.871], ["Cl", "4i", 0.1214, 0, 0.7423], ["Cl", "4i", 0.3745, 0, 0.2436], ["Cl", "8j", 0.1227, 0.2525, 0.2501]]}}, "values": {"formation_energy_eV_per_atom": -1.497, "energy_above_hull_meV_per_atom": 58, "band_gap_eV": 0.0, "states_at_fermi_level_per_eV_per_atom": 0.51, "unenhanced_sommerfeld_coefficient_mJ_per_K2_per_mol_of_atoms": 1.2, "density_g_per_cm3": 2.47, "volume_Å3_per_atom": 21.52, "magnetic_order": "ferromagnetic", "kind_of_order_is_decided_in_this_method": false, "net_moment_μB_per_formula_unit": 9.0, "dimensions_of_bonding": 3, "is_polar": false, "nearest_neighbours_Å": {"Fe–Cl": 2.26, "Li–Cl": 2.53}, "neighbours": {"Li1": "6 Cl (4 at 2.58 and 2 at 2.60 Å) [LiCl₆ octahedron]", "Li2": "6 Cl (2 at 2.53, 2 at 2.56 and 2 at 2.63 Å) [LiCl₆ octahedron, angles 84 to 93°]", "Fe": "4 Cl (2 at 2.26, 1 at 2.27 and 1 at 2.31 Å) [FeCl₄ tetrahedron]", "Cl1": "1 Fe at 2.31 Å and 3 Li (1 at 2.60 and 2 at 2.63 Å)", "Cl2": "1 Fe at 2.27 Å and 2 Li at 2.53 Å", "Cl3": "1 Fe at 2.26 Å and 2 Li at 2.56 and 2.58 Å"}, "shortest_distances_of_other_pairs_Å": {"Li–Li": 3.5}, "lowest_mixture_of_other_formulas": [{"formula": "Li2FeCl4", "space_group": "Imma", "share_of_atoms": 0.538, "formation_energy_eV_per_atom": -1.702, "structure_is_from": "the Materials Project"}, {"formula": "FeCl3", "space_group": "R-3", "share_of_atoms": 0.308, "formation_energy_eV_per_atom": -1.047, "structure_is_from": "the Materials Project"}, {"formula": "LiCl", "space_group": "Fm-3m", "share_of_atoms": 0.154, "formation_energy_eV_per_atom": -2.059, "structure_is_from": "the Materials Project"}], "energy_above_that_mixture_meV_per_atom": 58}, "notes_on_the_results": {"notes": ["Through its 6 Cl, each Li shares edges with 4 Li, and corners with 6 Fe. Through its 4 Cl, Fe shares corners with 9 Li.", "The relaxed crystal is itself among the listed phases, one from Alexandria.", "The magnetic order is undecided, since the lowest states are too close to rank with confidence.", "Occupations of the d shells' natural orbitals, out of 1 for each spin, with U = 2.5 eV on Fe: Fe, majority 1.00 × 5 and minority 0.62, 0.15, 0.14, 0.11, 0.08.", "The electrons with a U may settle in several states, and this is the lowest that a search found in this cell.", "The crystal comes out as a metal with its U, which suits insulators: a U favours moments, and an order of charges or orbitals that would open a gap can be missed."]}, "run_times": {"relaxation_and_ground_state": ["The learned potential PET-OMat, first guess at the structure, which DFT may not use (13 atoms): 10 s on 4 vCPUs (AMD EPYC).", "r²SCAN+U single point, 7 runs (13 atoms): from 5 s (24 k-points, spin-polarised, light settings) to 1.9 min (384 k-points, spin-polarised) on 4 vCPUs (Intel Xeon), summing to 3.1 min.", "r²SCAN+U single point, 19 runs (spin-polarised): from 6 s (13 atoms, 120 k-points, light settings) to 56 s (26 atoms, 192 k-points) on 16 vCPUs, summing to 5.9 min.", "r²SCAN+U search for the lowest filling of the orbitals, 2 runs (13 atoms, 8 k-points, spin-polarised, light settings): 22 s to 7.1 min each on 4 vCPUs (Intel Xeon).", "r²SCAN+U relaxation (13 atoms, 150 k-points, spin-polarised, 5 steps): 52 s on 4 vCPUs (Intel Xeon 6975P-C).", "r²SCAN+U single point with band energies, 2 runs (13 atoms, 384 k-points, spin-polarised): 14 s (bands at 5 k-points) and 57 s (bands at 260 k-points) on 16 vCPUs.", "Together these used 2.7 vCPU-hours."]}}